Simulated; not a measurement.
{"formula": "Dy2OS2", "space_group": "P2_1/c", "property": "refractive index and optical absorption", "method": {"name": "r²SCAN by independent particles, moved to HSE06's gap, without excitons, local fields, phonons or spin–orbit coupling", "program": "our DFT code"}, "notes": ["The 4f electrons of Dy are held in the core, so every transition from or to them is missing, and the real crystal can absorb light below these onsets.", "The onsets share the error of HSE06's gap. In our tests on six semiconductors with 4f electrons in the core, HSE06's gap was narrower than the measured one, mostly an edge of absorption, by 0.35 eV on average and by up to 0.6.", "The remaining notes are on the crystal's structure and ground state.", "Dy is calculated as trivalent, with its 4f electrons held in the core, so their moment and levels are left out. Its PAW file is pslibrary's, regenerated with an added f projector that was set by agreement with VASP.", "The gap in r²SCAN is usually too narrow, but the 4f levels that are left out, above all Pr's and Tb's, can really lie inside a wide gap, and make the real one narrower still."], "values": {"refractive_index_at_long_wavelengths": 2.37, "electronic_permittivity": 5.62, "refractive_index_at_589_nm": 2.47, "refractive_index_at_589_nm_by_polarisation": {"at 46° from a": 2.42, "at 36° from c": 2.5, "along b": 2.5}, "birefringence_at_long_wavelengths": 0.069, "birefringence_at_589_nm": 0.08, "abbe_number": 19, "onset_of_direct_absorption_at_1_per_μm_eV": 3.67, "onset_above_band_gap_eV": 0.13, "onset_of_direct_absorption_at_10_per_μm_eV": 4.1, "direct_absorption_at_589_nm_per_μm": 0, "efficiency_of_an_ideal_solar_cell_0.5_μm_thick_by_direct_absorption_percent": 0.6}, "structure": {"cell": {"a": 8.256, "b": 6.879, "c": 6.849, "beta": 99.44}, "sites": [["Dy", "4e", 0.0763, 0.1434, 0.3218], ["Dy", "4e", 0.3613, 0.5539, 0.2497], ["O", "4e", 0.1166, 0.0871, 0.6498], ["S", "4e", 0.1801, 0.6344, 0.5754], ["S", "4e", 0.4236, 0.2229, 0.4697]], "relaxed_in": "r²SCAN", "starting_structure": "a measured one from the Crystallography Open Database"}, "ground_state": {"method": "r²SCAN", "program": "our DFT code", "energy_above_hull_meV_per_atom": 9, "magnetic_order_without_4f_moments": "none"}, "notes_on_the_results": {"notes": ["Every transition is moved up by 0.61 eV, which makes the least direct gap 3.64 eV, as in HSE06. The band gap in HSE06 is 3.54 eV, and without phonons nothing is absorbed between the two.", "The transition across r²SCAN's least direct gap, at Γ, is weak: its Kane energy 2|p|²/m is 0.31 eV, as a mean over polarisations. The first transition at that point whose mean Kane energy is 1 eV or more lies 1.04 eV higher.", "Some polarisation reaches 1 per μm at 3.65 eV, and at 3.81 eV all of them do, a spread of 0.17 eV. The first polarisation lies at 39° from c and the last at 4° from a, 57° apart.", "Up to 11 eV, the mean ε₂, smoothed, has a peak of 9.3 at 6.4 eV."], "on_the_method": {"known_error": "We have no test with 4f electrons held in the core, and in our tests on 54 other crystals with direct gaps over 1.2 eV, it missed the refractive index measured below the gap by 3% on average."}}, "run_times": {"this_property": ["Our DFT code, HSE06 single point with band energies (20 atoms, 30 k-points, bands at 7 k-points): 6.2 min on 16 vCPUs (AMD EPYC).", "Our DFT code, r²SCAN single point with independent-particle optics, 2 runs (20 atoms, 48 k-points): 47 s (1 k-point for the optics, 76 empty bands) and 12 min (115 empty bands) on 4 vCPUs (AMD EPYC).", "Together these used 2.5 vCPU-hours."]}}